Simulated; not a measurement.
{"step": "BHN(C(CH3)(NCH(CH3)2))(CH(CH3)2)* → BN(C(CH3)(NCH(CH3)2))(CH(CH3)2)* + H*", "face": "Co(0001)", "about": "Part of a network of reactions for the thermal atomic layer deposition of Co on itself. The slab was cut from the crystal at rev-vdW-DF2's lattice (a = 2.478, c = 4.003 Å), and is 6.0 Å thick, with its lowest 50% of atoms held. It's a magnet in rev-vdW-DF2, with up to 1.7 μB on an atom, and the learned potentials that proposed its structures take no spin. In rev-vdW-DF2's tests of this slab with Cl, CO and an adatom, a finer k-mesh than the energies' moved an energy of adsorption by up to 0.02 eV (1.2%), a wider cell (where the site was the same) by 0.01 eV (0.7%), and more held layers by 0.02 eV (0.9%), where the percentages are of those energies' mean size. r²SCAN+rVV10 makes the clean slab a stronger magnet than rev-vdW-DF2 does (1.80 μB an atom against 1.67), and can stand apart on it: counted from CH₄ and H₂, it puts a C atom 0.67 eV higher, against at most 0.13 on the pure metals without spin.", "method": "Plane-wave PAW DFT in our DFT code. rev-vdW-DF2 made the structures and vibrations, from starts that learned potentials proposed, and r²SCAN+rVV10, optB88-vdW and RPBE are single points on those structures. optB88-vdW is close kin to rev-vdW-DF2, so their agreement shows little, and RPBE has no dispersion, so it binds large fragments too weakly. A star marks what is adsorbed. Each fragment is alone in its cell on a clean face, where a film that grows is crowded and rough. Energies are electronic, with no zero-point energy unless they say so. The slab is Co100, with its lowest 50 atoms held, in a cell of 1.33 nm² by 25 Å, with a dipole correction. Its k-mesh is 2×2 shifted for structures and 2×2 shifted for energies, which are extrapolated from a Gaussian smearing of 0.2 eV. Each energy had a search for lower electronic states. rev-vdW-DF2's also tested for a magnet, and the other methods have spin only where it found one. Wavenumbers are with the slab held still, so by the reduced mass the stretch of a bond to one of its atoms is too low, by up to about half where that atom is much the lighter. Reactants and products are each at their lowest found, and apart, from runs that aren't among those timed here. Atoms count as bonded within 1.22 times the sum of their covalent radii plus 0.1 Å, and hollows of different stacking aren't told apart.", "search": "The learned potential PET-MAD began 18 scans and 40 guesses with the bonds half made, and refined the lowest, which it also tried at 24 other places. Another learned potential climbed from 32 copies of the lowest tops. DFT tried 3 of the lowest paths, and a lower one may exist. Moves between sites and conformers are taken to be faster than the step. One calculator jumped between all these structures, which is the likely cause of any warning on its trajectory's energy.", "known_errors": ["Against 15 barriers of small molecules on Ru, Rh, Ir and NiAl, derived from measurements (three are those of functionals that match molecular beams, one of them RPBE), the mean absolute error was 0.41 eV (46% of the mean size) in rev-vdW-DF2, 0.50 (55%) in r²SCAN+rVV10, 0.35 (39%) in optB88-vdW and 0.16 (18%) in RPBE. On average rev-vdW-DF2 put the 7 from the gas 0.56 eV (77%) too low, the 5 splittings on the surface 0.29 eV (31%) too low and the 3 recombinations 0.28 eV (22%) too high. In rev-vdW-DF2, 29 differences between them of over 0.2 eV (0.87 on average) were 58% off, and 86% had the right sign. So rev-vdW-DF2 missed our pass mark (0.2 eV and 25%, with differences under 50% off and 85% right in sign). RPBE met it. Trends between faces are barely tested. No measured case had a halogen, a precursor or a large ligand, or was on Mo or a silicide.", "A random 162 steps were searched again on PET-MAD alone, about three times as hard and from another seed. In rev-vdW-DF2 its top was over 0.1 eV lower (about 14% of a typical barrier) in 24, and that much higher in 11. Only 10 of the lower ones were converged saddles that lead to the products, and those were at most 0.5 eV lower.", "As a test of the program alone, VASP made r²SCAN+rVV10 single points on the same structures for 1099 steps of smaller fragments without spin. Its barriers differed from our DFT code's by a mean 0.004 eV (0.6% of their mean size), and by at most 0.03."], "outcome": "The top is a saddle that was converged on DFT's forces, with a negative curvature along its mode. DFT relaxations from its two sides gave the structures before and after it. Those could stop at 0.05 eV/Å, so either may be a shelf and no true minimum.", "top_above_the_reactants_eV": {"r²SCAN+rVV10": 0.69, "optB88-vdW": 0.47, "RPBE": 1.13}, "reaction_energy_eV": {"rev-vdW-DF2": -0.32, "r²SCAN+rVV10": -0.32, "optB88-vdW": -0.31, "signs": "agree"}, "rates": {"about": "By transition-state theory, at kT/h over the highest in free energy of the top and the two sides, with no tunnelling, diffusion or count of equivalent paths. Where two fragments meet, a constant is per site, and is to be multiplied by both coverages. The adsorbate's atoms vibrate harmonically on a rigid slab, with imaginary modes and those under 50 cm⁻¹ raised to that, which understates the entropy of what is loosely bound.", "°C": [200, 300, 400], "forward": {"rev-vdW-DF2_zero_point_change_to_the_top_eV": -0.11, "rev-vdW-DF2_prefactor_over_the_top_at_300_°C_per_s": "1.5e+12", "log10_rate_constant_per_s": {"rev-vdW-DF2": [9.6, 10.1, 10.5], "r²SCAN+rVV10": [6.0, 7.1, 7.9], "optB88-vdW": [8.3, 9.0, 9.6], "RPBE": [1.3, 3.2, 4.6], "range": [8.3, 6.9, 5.9], "range_without_RPBE": [3.6, 3.0, 2.6]}}, "backward": {"rev-vdW-DF2_zero_point_change_to_the_top_eV": -0.09, "rev-vdW-DF2_prefactor_over_the_top_at_300_°C_per_s": "2.2e+12", "log10_rate_constant_per_s": {"rev-vdW-DF2": [6.1, 7.2, 8.0], "r²SCAN+rVV10": [2.4, 4.2, 5.5], "optB88-vdW": [4.9, 6.2, 7.2], "RPBE": [-2.5, 0.1, 2.0], "range": [8.6, 7.1, 6.0], "range_without_RPBE": [3.7, 3.0, 2.5]}}}, "in_rev-vdW-DF2": {"apart": {"BHN(C(CH3)(NCH(CH3)2))(CH(CH3)2)*": "B to 3 Co; H to 1 Co; N to 1 Co", "BN(C(CH3)(NCH(CH3)2))(CH(CH3)2)*": "B to 3 Co; N to 1 Co", "H*": "H to 3 Co"}, "along_the_path": {"before": {"eV_against_the_top_on_the_structures_mesh": -0.34, "parting_B1–H2_Å": 1.29, "bonded": "B to 3 Co; H to 1 Co; N to 1 Co; C to 1 Co; N to 2 Co"}, "top": {"eV_against_the_top_on_the_structures_mesh": 0.0, "parting_B1–H2_Å": 1.94, "bonded": "B to 3 Co; H to 1 Co; N to 1 Co; C to 1 Co; N to 2 Co"}, "after": {"eV_against_the_top_on_the_structures_mesh": -0.28, "parting_B1–H2_Å": 2.83, "bonded": "B to 3 Co; H to 3 Co; C to 1 Co; N to 2 Co"}}, "at_the_top": {"bonds_to_the_slab_Å": {"B1–Co(s)": [1.86, 2.0, 2.01], "H2–Co(s)": [1.51], "N3–Co(s)": [2.32], "C4–Co(s)": [2.03], "N9–Co(s)": [1.96, 1.98]}, "own_bonds_Å": {"B1–N3": 1.45, "N3–C4": 1.49, "C4–C5": 1.52, "C4–N9": 1.45, "N9–C10": 1.51, "C10–C12": 1.53, "C10–C16": 1.52, "N3–C20": 1.49, "C20–C22": 1.53, "C20–C26": 1.52}, "bader_charge_e": -0.52, "bader_charges_e": {"B1": 0.75, "N3": -1.35, "C4": 0.46, "C5": 0.02, "N9": -0.98, "C10": 0.31, "C12": 0.01, "C16": 0.02, "C20": 0.33, "C22": 0.01, "C26": 0.02}, "work_function_eV": {"clean": 5.22, "with_it": 4.01}, "d_band_centre_of_the_bonded_atoms_when_clean_eV": -1.39, "moment_of_the_cell_μB": {"clean": 165.6, "with_it": 162.06}, "largest_move_of_a_slab_atom_Å": 0.12, "wavenumbers_cm-1": "632i 67 77 89 106 110 125 139 182 192 205 224 230 240 257 283 285 307 309 322 362 380 402 427 441 510 520 530 609 650 727 768 841 866 889 901 907 923 925 932 990 1059 1082 1090 1098 1108 1124 1143 1157 1224 1248 1289 1327 1331 1340 1341 1349 1361 1366 1405 1415 1421 1422 1427 1433 1439 1443 1443 1450 1849 2715 2889 2896 2925 2929 2936 2937 2976 2994 2999 3002 3005 3007 3011 3020 3022 3036", "structure_Å": "B1 0.00 0.00 1.29; H2 1.81 -0.66 1.45; N3 -0.68 0.92 2.17; C4 -2.15 0.83 1.96; C5 -3.02 1.52 2.99; H6 -2.86 2.61 2.98; H7 -2.83 1.15 4.01; H8 -4.07 1.34 2.74; N9 -2.50 -0.54 1.60; C10 -2.63 -1.60 2.66; H11 -2.64 -2.55 2.07; C12 -3.96 -1.55 3.41; H13 -4.00 -0.74 4.14; H14 -4.10 -2.50 3.95; H15 -4.80 -1.44 2.70; C16 -1.44 -1.69 3.61; H17 -1.59 -2.56 4.27; H18 -1.36 -0.80 4.25; H19 -0.50 -1.83 3.07; C20 -0.10 1.64 3.35; H21 -0.77 1.40 4.20; C22 -0.06 3.16 3.18; H23 0.72 3.43 2.45; H24 0.19 3.63 4.14; H25 -1.01 3.57 2.82; C26 1.29 1.11 3.68; H27 2.00 1.34 2.87; H28 1.65 1.60 4.60; H29 1.29 0.02 3.84; Co(s) -1.36 -0.77 0.03; Co(s) 1.21 -0.70 0.06; Co(s) -0.11 1.55 0.02; Co(s) -2.53 1.54 0.09; Co(s) -3.78 -0.64 0.09"}}, "notes": ["Whatever has over nine atoms other than H is in a wider cell than the rest. Each energy is taken against its own cell's clean slab."], "doubts": ["Some of these results are doubtful; see the notes after them."], "notes_on_the_results": {"doubts": ["BHN(C(CH3)(NCH(CH3)2))(CH(CH3)2)* changes the cell's moment by -2.0 μB in rev-vdW-DF2, but by +0.4 in r²SCAN+rVV10, so their magnetic states may differ.", "The top changes the cell's moment by -3.5 μB in rev-vdW-DF2, but by -0.5 in r²SCAN+rVV10, so their magnetic states may differ."]}, "run_times": ["a search for a fragment's poses with the learned potential PET-MAD (129 atoms): 961 s on 16 vCPUs (AMD EPYC).", "a search for a step's saddles with the learned potential PET-MAD (129 atoms): 1,579 s on 16 vCPUs (AMD EPYC).", "rev-vdW-DF2 search for a saddle and its ends in our DFT code, with the learned potential PET-MAD choosing the steps (129 atoms): 2,960 s on 16 vCPUs (AMD EPYC).", "rev-vdW-DF2 relaxation of a slab in our DFT code (100 atoms): 225 s on 16 vCPUs (AMD EPYC).", "rev-vdW-DF2 single point on a slab in our DFT code, with a search for lower electronic states, 3 runs (100 to 129 atoms): 552 to 757 s each on 16 vCPUs (Intel Xeon).", "r²SCAN+rVV10 single point on a slab in our DFT code, with a search for lower electronic states, 2 runs (100 to 129 atoms): 836 to 1,192 s each on 16 vCPUs (Intel Xeon).", "optB88-vdW single point on a slab in our DFT code, with a search for lower electronic states, 2 runs (100 to 129 atoms): 289 to 463 s each on 16 vCPUs (AMD EPYC, Intel Xeon).", "RPBE single point on a slab in our DFT code, with a search for lower electronic states, 2 runs (100 to 129 atoms): 297 to 556 s each on 16 vCPUs (AMD EPYC, Intel Xeon).", "searches for saddles and their ends with a learned potential, and not DFT (129 atoms): 17 s on one shared H100.", "rev-vdW-DF2 force constants of an adsorbate by finite differences in our DFT code, 5 runs (129 atoms): 1,780 to 7,153 s each on 16 vCPUs (AMD EPYC, Intel Xeon)."]}